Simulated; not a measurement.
{"formula": "Y2NiMnO6", "space_group": "C2/m", "property": "orbital make-up of the electronic states", "method": {"name": "r²SCAN+U (U = 2.4 eV on Ni and 1.7 eV on Mn), with Löwdin's projections of the states", "program": "our DFT code", "known_error": "In our tests on eleven compounds of Cr to Ni, VASP's U, which acts on other orbitals than our DFT code's, gave the d states 1 to 9 points more of the valence edge, in one made the lowest empty state another band's, and moved the d states' centre up by up to 0.4 eV and the anion's p down by up to 0.6 in the five where those were compared, while another choice of orbitals often changes a share by 10 to 60% of itself."}, "notes": ["Our DFT code projects the states on free atoms' orbitals, made orthogonal by Löwdin's method, and our own script averages over energy, so counts and shares are approximate.", "A shell's centre is the mean energy of the middle 80% of its filled states, over all its element's atoms, and its marks are the means around their 10% and 90% points. Its count includes its share of the bonds, so a formally empty shell has one too.", "What a shell has below the lowest energy that is counted, as in the 2s bands of N, O and F, is left out, so its count can be short.", "Energies are from the valence-band top, and states are counted down to −12 eV. A shell may have gaps between its marks, so its centre is a mean and needn't be a level. Weight in a distant band can pull a mark far out, and the centre too.", "The U lowers the filled states of the shell that it acts on and raises the empty ones, so these figures depend on its size.", "The shares of the highest filled and the lowest empty state are means over any states that are degenerate with them. Those within 0.3 eV can differ, since a flatter band nearby can outweigh that state.", "The rest of the states lies in shells that aren't named, such as most elements' outer s, or in no orbital, as between the atoms. Most metals' empty p shells aren't projected on, so their neighbours' counts and shares take in part of that weight.", "The d shell of Y is wide enough to take in part of the neighbours' states, so its weight in the filled states can be too high.", "The remaining notes are on the crystal's structure and ground state.", "In our tests on oxides, the gap in r²SCAN with a U missed measured ones by 0.5 eV on average, and was about as often too wide as too narrow.", "r²SCAN+U can choose the wrong magnetic order, or give one to a crystal that really has none."], "caution": "The crystal's structure or ground state is in some doubt; see the notes after the results.", "structure": {"cell": {"a": 9.28, "b": 5.295, "c": 5.368, "beta": 124.45}, "sites": [["Y", "4i", 0.2493, 0, 0.7291], ["Ni", "2a", 0, 0, 0], ["Mn", "2d", 0, 0.5, 0.5], ["O", "4i", 0.2619, 0, 0.1553], ["O", "8j", 0.0618, 0.2545, 0.3211]], "relaxed_in": "r²SCAN+U (U = 2.4 eV on Ni and 1.7 eV on Mn)", "starting_structure": "a calculated one from the Alexandria database"}, "values": {"filled_shells": {"Y 4d": {"electrons_per_atom": 1.2, "centre_eV": -3.57, "lower_mark_eV": -5.7, "upper_mark_eV": -1.5}, "Ni 3d": {"electrons_per_atom": 8.2, "centre_eV": -3.01, "lower_mark_eV": -5.6, "upper_mark_eV": -1.0}, "Mn 3d": {"electrons_per_atom": 4.8, "centre_eV": -4.35, "lower_mark_eV": -6.2, "upper_mark_eV": -1.6}, "O 2p": {"electrons_per_atom": 5.0, "centre_eV": -3.14, "lower_mark_eV": -5.6, "upper_mark_eV": -1.2}}, "shares_within_0.3_eV_of_the_valence_band_top_percent": {"O 2p": 71, "Ni 3d": 24, "Mn 3d": 2, "Y 4d": 1, "the rest": 3}, "shares_within_0.3_eV_of_the_conduction_band_bottom_percent": {"Mn 3d": 50, "O 2p": 36, "Y 4d": 3, "Ni 3d": 1, "the rest": 9}, "shares_of_the_highest_filled_state_percent": {"O 2p": 73, "Ni 3d": 25, "the rest": 2}, "shares_of_the_lowest_empty_state_percent": {"Mn 3d": 51, "O 2p": 34, "Y 4d": 3, "Ni 3d": 1, "the rest": 12}, "other_spins_edge_below_the_valence_band_top_eV": 0.69, "other_spins_edge_above_the_conduction_band_bottom_eV": 0.76, "top_and_bottom_have_opposite_spins": false}, "ground_state": {"method": "r²SCAN+U", "program": "our DFT code", "energy_above_hull_meV_per_atom": 54, "magnetic_order": "ferromagnetic"}, "notes_on_the_results": {"notes": ["The remaining notes are on the crystal's structure and ground state.", "The crystal lies 54 meV per atom above another structure of this formula, one from the Materials Project in space group P2_1/c."]}, "run_times": {"this_property": ["Our DFT code, r²SCAN+U single point with density of states (10 atoms, 294 k-points, 2,925-point k-mesh for the density of states, spin-polarised): 65 s on 16 vCPUs (AMD EPYC)."]}}